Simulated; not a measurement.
{"formula": "LaAl4Am3O12", "space_group": "C2", "property": "relaxed structure and formation energy", "method": {"name": "r²SCAN", "program": "dft", "known_error": "On compounds of Pa to Cm in our tests, with or without rVV10, it missed over 50 measured formation enthalpies by 0.07 to 0.08 eV per atom and 147 volumes by 2.2% on average."}, "notes": ["DFT took every step of the relaxation. No distortion of lower symmetry was looked for, except any that an order of spins or orbitals brings, so the crystal may be unstable against one.", "The values with spin–orbit coupling rest on a further run, with no atom moved and the spins started along c. All the others leave it out. With Pa to Cm we haven't tested the coupling's effect on the formation energy against measurement, and it can differ much between functionals and between programs.", "The hull is built from a list of measured and predicted phases of these elements, in the same method. Most of those were relaxed by a learned potential and then loosely by DFT, which in a few left the potential's cell as it was.", "In our tests the cohesive energies of Th to Cm missed by up to 1 eV per atom.", "The density takes Am's mass number as 243.", "A label such as Al1 counts that element's sites, in the structure's order.", "Nearly all the compounds of Am from which the hull is built are copies of like elements' compounds, so a missing competing phase is likelier than usual.", "A partly filled 5f shell has several states in r²SCAN, and a calculation can end in one that is up to 0.1 eV per atom above the lowest, with another gap and another ranking of the magnetic orders. An order of the 5f electrons can distort a crystal far more here than it really does: in our tests it strained a cubic one by 3.5%. In our tests against measurement, r²SCAN bound trivalent americium too weakly, by about 0.8 eV for each Am atom, and tetravalent by 0.4. So it can make americium divalent where it really isn't.", "The moments on americium are the spins alone, without the orbital moment. In trivalent americium, the usual kind, the orbital moment cancels the spin, so americium may really have no moment.", "Americium has no stable isotope, so this crystal is radioactive.", "r²SCAN can choose the wrong magnetic order, or give one to a crystal that really has none."], "caution": "Some of these results are doubtful; see the notes after them.", "structure": {"cell": {"a": 9.163, "b": 5.372, "c": 9.154, "beta": 108.86}, "sites": [["La", "2a", 0, 0, 0], ["Al", "4c", 0.1243, 0.9987, 0.3757], ["Al", "4c", 0.1259, 0.4991, 0.8744], ["Am", "2b", 0, 0.5013, 0.5], ["Am", "4c", 0.2498, 0.4947, 0.2518], ["O", "2a", 0, 0.5486, 0], ["O", "2b", 0, 0.0565, 0.5], ["O", "4c", 0.0146, 0.2536, 0.2395], ["O", "4c", 0.0173, 0.7497, 0.7337], ["O", "4c", 0.2331, 0.7459, 0.5143], ["O", "4c", 0.2382, 0.2538, 0.016], ["O", "4c", 0.2475, 0.9414, 0.2495]], "relaxed_in": "r²SCAN", "before_relaxation": {"source": "a guess, made by putting other elements into another crystal's structure, with its cell estimated from like compounds, by learned potentials and a fit to DFT's volumes", "space_group": "R32", "cell": {"a": 5.308, "c": 25.803}, "sites": [["La", "3a", 0, 0, 0], ["Al", "6c", 0, 0, 0.1255], ["Al", "6c", 0, 0, 0.3755], ["Am", "3b", 0, 0, 0.5], ["Am", "6c", 0, 0, 0.2493], ["O", "9d", 0.4612, 0, 0], ["O", "9e", 0.4479, 0, 0.5], ["O", "18f", 0.0014, 0.5519, 0.2492]]}}, "values": {"formation_energy_eV_per_atom": -3.373, "energy_above_hull_meV_per_atom": 15, "cohesive_energy_eV_per_atom": 6.34, "band_gap_eV": 0.09, "density_g_per_cm3": 9.1, "volume_Å3_per_atom": 10.66, "magnetic_order": "ferrimagnetic", "kind_of_order_is_decided_in_this_method": false, "net_moment_μB_per_formula_unit": 6.0, "formation_energy_with_spin_orbit_eV_per_atom": -3.391, "band_gap_with_spin_orbit_eV": 0.0, "dimensions_of_bonding": 3, "is_polar": true, "nearest_neighbours_Å": {"Al–O": 1.88, "Am–O": 2.39, "La–O": 2.42}, "neighbours": {"La": "12 O at 2.42 to 2.95 Å [LaO₁₂ cuboctahedron]", "Al1 and Al2": "6 O at 1.88 to 1.91 Å [AlO₆ octahedron]", "Am1": "11 O at 2.39 to 2.84 Å [1 more O at 2.98 Å]", "Am2": "12 O at 2.40 to 2.97 Å [AmO₁₂ cuboctahedron]", "O1": "2 Al at 1.89 Å (164° apart), 2 La at 2.42 and 2.95 Å and 2 Am at 2.69 Å", "O2": "2 Al at 1.88 Å (161° apart) and 3 Am (1 at 2.39 and 2 at 2.68 Å)", "O3": "2 Al at 1.90 and 1.91 Å (168° apart), 3 Am (1 at 2.49, 1 at 2.77 and 1 at 2.83 Å) and 1 La at 2.55 Å", "O4": "2 Al at 1.91 Å (166° apart), 3 Am (1 at 2.47, 1 at 2.48 and 1 at 2.84 Å) and 1 La at 2.83 Å", "O5": "2 Al at 1.91 Å (166° apart) and 4 Am (2 at 2.47 to 2.49 and 2 at 2.80 to 2.84 Å)", "O6": "2 Al at 1.90 Å (167° apart), 2 Am at 2.49 and 2.85 Å and 2 La at 2.54 and 2.78 Å", "O7": "2 Al at 1.88 and 1.89 Å (161° apart), 3 Am (1 at 2.40, 1 at 2.70 and 1 at 2.97 Å) and 1 La at 2.67 Å"}, "shortest_distances_of_other_pairs_Å": {"Al–Am": 3.23, "La–Al": 3.24, "Al–Al": 3.7, "Am–Am": 3.71, "La–Am": 3.74}, "lowest_mixture_of_other_formulas": [{"formula": "AlAmO3", "space_group": "Pnma", "share_of_atoms": 0.75, "formation_energy_eV_per_atom": -3.312, "structure_is_by_analogy": true}, {"formula": "LaAlO3", "space_group": "R-3c", "share_of_atoms": 0.25, "formation_energy_eV_per_atom": -3.617, "structure_is_from": "the Materials Project"}], "energy_above_that_mixture_meV_per_atom": 15}, "notes_on_the_results": {"notes": ["The crystal's relaxation began in space group R32 with 20 atoms in the primitive cell, and didn't keep that symmetry.", "Through its 12 O, La shares faces with 8 Al and 6 Am, and corners with 6 La and 6 Am. Through its 6 O, Al1 shares faces with 1 La and 6 Am, an edge with 1 Am, and corners with 6 Al (Al–O–Al 161 to 168°). Through its 6 O, Al2 shares faces with 3 La and 5 Am, and corners with 6 Al (Al–O–Al 161 to 168°). Through its 11 O, Am1 shares faces with 6 Al and 6 Am, edges with 2 Al, and corners with 6 La and 4 Am. Through its 12 O, Am2 shares faces with 3 La, 8 Al and 3 Am, and corners with 12 Am.", "The formation energy is relative to double hcp La, fcc Al, distorted double hcp Am (antiferromagnetic in r²SCAN, unlike the real metal) and O₂ molecules.", "No other structure of this formula was found to lie lower.", "The magnetic order is undecided, since the lowest states are too close to rank with confidence.", "The starting structure's symmetry leaves electrons in a partly filled degenerate level, so strains that split it were tried too, and led to this state.", "Spin–orbit coupling, which the search of orders leaves out, splits an f shell's levels by itself, so the real crystal may gain nothing by distorting.", "Whether the band gap is direct is left open, since the calculated cell is nearly 2 copies of a smaller one, whose bands it folds together. r²SCAN puts the filled 5f levels of americium too high and the empty ones too low, so the real gap may be much wider than r²SCAN's, as it was by 1.5 to 2 eV in our tests of three dioxides.", "With spin–orbit coupling it has no gap, as the valence and conduction bands, of both spins together, touch."]}, "run_times": {"relaxation_and_ground_state": ["r²SCAN single point, 5 runs (20 atoms, spin-polarised): from 43 s (49 k-points) to 2.4 min (128 k-points, light settings) on 4 vCPUs (Intel Xeon), summing to 6.8 min.", "r²SCAN single point, 26 runs (spin-polarised): from 21 s (40 atoms, 64 k-points, light settings) to 5.3 min (40 atoms, 128 k-points) on 16 vCPUs, summing to 39 min.", "r²SCAN relaxation, 5 runs (spin-polarised): from 4.8 min (20 atoms, 196 k-points, 8 steps) to 15 min (40 atoms, 48 k-points, 13 steps) on 16 vCPUs, summing to 52 min.", "r²SCAN single point with band energies, 4 runs (20 atoms, spin-polarised): from 60 s (64 k-points, bands at 18 k-points) to 3.0 min (196 k-points, bands at 163 k-points) on 16 vCPUs (Intel Xeon), summing to 7.0 min.", "r²SCAN+SOC single point with band energies (20 atoms, 64 k-points, bands at 18 k-points): 9.1 min on 16 vCPUs (Intel Xeon).", "Together these used 29 vCPU-hours."]}}